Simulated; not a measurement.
{"formula": "Bi10Se3", "space_group": "R-3m", "property": "surface energy and work function", "of": {"face": "(0 1 -1 2)", "termination": "Se, with Bi at 0.86 Å, Bi at 1.40 Å, Bi at 1.71 Å and Bi at 2.29 Å beneath it as cut"}, "method": {"name": "r²SCAN+rVV10 on a slab", "program": "dft", "known_error": "In our r²SCAN tests, work functions were 0.2 eV too low on average and up to 0.7 (37 faces of 16 crystals), and five elements' mean surface energies within 21% of measurement; compounds' are untested."}, "notes": ["The surface stress is rough: in our test on one face of a metal, it went from 0.8 to 1.9 N/m with the mesh and the thickness.", "Layers, chains or molecules can stay where the learned potential left them, with forces under the limit, so the outer atoms' moves are unsure.", "The cut isn't flat, but goes round some atoms.", "The slab is bare and stoichiometric. A learned potential (PET-OMat) chose its cut and starting positions, from which r²SCAN+rVV10 relaxed it, with its middle held. A reconstruction may have been missed, and no other thickness was tried.", "The values leave out spin–orbit coupling."], "caution": "The crystal's structure or ground state is in some doubt; see the notes after the results.", "values": {"surface_energy_J_per_m2": 0.6, "work_function_eV": 4.42, "tensile_surface_stress_averaged_over_directions_N_per_m": 1.0, "outer_atoms_move_out_from_slab_middle_A": {"Se": -0.43}}, "structure": {"cell": {"a": 4.392, "c": 76.649}, "sites": [["Bi", "6c", 0, 0, 0.0728], ["Bi", "6c", 0, 0, 0.1499], ["Bi", "6c", 0, 0, 0.2387], ["Bi", "6c", 0, 0, 0.3103], ["Bi", "6c", 0, 0, 0.4615], ["Se", "3a", 0, 0, 0], ["Se", "6c", 0, 0, 0.3752]], "relaxed_in": "r²SCAN+rVV10", "starting_structure": "a calculated one, made by putting other elements into a structure from the Materials Project or the Crystallography Open Database and relaxing it with the learned potential PET-OMat", "slab": {"atoms": 39, "thickness_A": 11.4, "surface_cell": {"a": 4.39, "b": 25.68, "gamma": 90.0}}}, "ground_state": {"method": "r²SCAN+rVV10", "program": "dft", "energy_above_hull_meV_per_atom": 8, "magnetic_order": "none"}, "notes_on_the_results": {"notes": ["The cut breaks 7.1 Bi–Se (2.92 to 3.47 Å) and 3.5 Bi–Bi (3.03 to 3.04 Å) bonds per nm², besides 5.3 Bi–Bi (3.61 Å) contacts, for the two new faces together.", "The remaining notes are on the crystal's structure and ground state.", "The ground state's bands, in r²SCAN+rVV10, touch or overlap only slightly, and that functional can close a real gap.", "Spin–orbit coupling takes the ground state's density of states at the Fermi level from 0.07 to 0.11 per eV per atom."]}, "run_times": {"this_property": ["The learned potential PET-OMat, first guess at the structure, which DFT may not use (13 atoms): 7 s on 4 vCPUs (Intel Xeon).", "The learned potential PET-OMat, screening and relaxations of candidate slabs, 4 runs: from 66 s (at most 112 atoms, 1 face) to 4.8 min (at most 112 atoms, 15 faces) on 16 vCPUs, summing to 9.7 min.", "r²SCAN+rVV10 relaxation in a fixed cell, 2 runs (13 atoms, 81 k-points, cell with vacuum): 15 s (7 steps) and 22 s (5 steps) on 16 vCPUs (AMD EPYC).", "r²SCAN+rVV10 single point, 3 runs (13 atoms): from 24 s to 53 s (both of those: 169 k-points, cell with vacuum) on 4 vCPUs, summing to 2.0 min.", "r²SCAN+rVV10 relaxation in a fixed cell, 2 runs (39 atoms, 18 k-points, cell with vacuum, 7 steps): 2.1 min each on 16 vCPUs (AMD EPYC).", "r²SCAN+rVV10 single point, 4 runs: from 59 s (13 atoms, 702 k-points) to 1.8 min (39 atoms, 39 k-points, cell with vacuum) on 16 vCPUs, summing to 5.2 min.", "Together these used 5.4 vCPU-hours.", "These runs were for 4 cuts of its faces together."]}}